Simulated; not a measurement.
{"formula": "BaEu6H2Si3B6O26", "space_group": "P6mm", "property": "relaxed structure and formation energy", "method": {"name": "r²SCAN", "program": "dft", "known_error": "On oxides and halides in our tests, it missed measured formation enthalpies by 0.07 eV per atom and volumes by 1% on average. Its competing phases and elements may have used any of our builds. Put on one zero, their energies agreed within 0.13 meV per atom in nine of ten, but about one magnetic run in fifty ended in another state."}, "notes": ["A learned potential took the relaxation's first steps, and DFT finished it. No distortion of lower symmetry was looked for, except any that an order of spins or orbitals brings, so the crystal may be unstable against one.", "The hull is built from a list of measured and predicted phases of these elements, in the same method. Most of those were relaxed by a learned potential and then loosely by DFT, which in a few left the potential's cell as it was.", "A label such as O1 counts that element's sites, in the structure's order.", "Our list of phases has no other structure of this formula, so none was compared.", "r²SCAN puts Eu's filled 4f levels too high, which narrows the gap of a compound of divalent Eu or closes it, and its volume can be 5% too small. It also binds trivalent Eu too weakly, by about 0.6 eV for each Eu atom beyond its usual error, in our test against measurement.", "Beside the open 4f shell of trivalent Ce, Eu or Yb, the gap in r²SCAN usually opens at the 4f levels, and was 4 to 8 times too narrow in our tests on five oxides.", "r²SCAN can choose the wrong magnetic order, or give one to a crystal that really has none."], "caution": "Some of these results are doubtful; see the notes after them.", "structure": {"cell": {"a": 10.789, "c": 4.747}, "sites": [["Ba", "1a", 0, 0, 0.0089], ["Eu", "6e", 0.2156, 0.7844, 0.0136], ["H", "2b", "1/3", "2/3", 0.4401], ["Si", "3c", 0.5, 0, 0.5693], ["B", "6d", 0.2501, 0, 0.4991], ["O", "2b", "1/3", "2/3", 0.2354], ["O", "6d", 0.2614, 0, 0.7959], ["O", "6d", 0.3797, 0, 0.3523], ["O", "6e", 0.1262, 0.8738, 0.378], ["O", "6e", 0.4281, 0.5719, 0.7596]], "relaxed_in": "r²SCAN", "before_relaxation": {"source": "a measured one from the Crystallography Open Database", "space_group": "P6mm", "cell": {"a": 10.807, "c": 4.73}, "sites": [["Ba", "1a", 0, 0, 0], ["Eu", "6e", 0.2153, 0.7847, 0.0144], ["H", "2b", "1/3", "2/3", 0.4185], ["Si", "3c", 0.5, 0, 0.5715], ["B", "6d", 0.2501, 0, 0.4948], ["O", "2b", "1/3", "2/3", 0.2398], ["O", "6d", 0.2617, 0, 0.7948], ["O", "6d", 0.3794, 0, 0.3498], ["O", "6e", 0.1266, 0.8734, 0.3778], ["O", "6e", 0.4284, 0.5716, 0.7598]]}}, "values": {"formation_energy_eV_per_atom": -2.924, "energy_above_hull_meV_per_atom": 0, "cohesive_energy_eV_per_atom": 6.22, "band_gap_eV": 0.54, "gap_is_direct": false, "least_direct_gap_eV": 0.56, "density_g_per_cm3": 5.61, "volume_Å3_per_atom": 10.87, "magnetic_order": "ferromagnetic", "kind_of_order_is_decided_in_this_method": false, "net_moment_μB_per_formula_unit": 36.0, "dimensions_of_bonding": 3, "is_polar": true, "nearest_neighbours_Å": {"H–O": 0.97, "B–O": 1.41, "Si–O": 1.62, "Eu–O": 2.35, "Ba–O": 2.94}, "neighbours": {"Ba": "12 O (6 at 2.94 and 6 at 3.00 Å)", "Eu": "8 O at 2.35 to 2.65 Å [1 more O at 3.45 Å]", "H": "1 O at 0.97 Å, facing 3 O at 2.33 Å (O–H···O 131°)", "Si": "4 O (2 at 1.62 and 2 at 1.66 Å) [SiO₄ tetrahedron, angles 103 to 112°]", "B": "4 O (1 at 1.41, 2 at 1.47 and 1 at 1.56 Å)", "O1": "1 H at 0.97 Å and 3 Eu at 2.44 Å", "O2": "1 B at 1.41 Å, 2 Eu at 2.36 Å and 1 Ba at 3.00 Å", "O3": "1 B at 1.56 Å, 1 Si at 1.66 Å (B–O–Si 115°) and 2 Eu at 2.65 Å", "O4": "2 B at 1.47 Å (134° apart), 1 Eu at 2.40 Å and 1 Ba at 2.94 Å", "O5": "1 Si at 1.62 Å and 2 Eu at 2.35 Å"}, "shortest_distances_of_other_pairs_Å": {"Eu–Si": 3.48, "Eu–Eu": 3.81}, "lowest_mixture_of_other_formulas": [{"formula": "EuBO3", "space_group": "Cmcm", "share_of_atoms": 0.492, "formation_energy_eV_per_atom": -3.023, "structure_is_by_analogy": true}, {"formula": "BaSi2B2O8", "space_group": "Pnma", "share_of_atoms": 0.246, "formation_energy_eV_per_atom": -2.998, "structure_is_from": "the Materials Project"}, {"formula": "Eu5Si3O13", "space_group": "P6_3/m", "share_of_atoms": 0.159, "formation_energy_eV_per_atom": -3.287, "structure_is_from": "the Materials Project"}, {"formula": "BaSi2O4(OH)2·2H2O", "space_group": "P2_1/c", "share_of_atoms": 0.064, "formation_energy_eV_per_atom": -2.052, "structure_is_from": "the Materials Project"}, {"formula": "H2O", "space_group": "Cmc2_1", "share_of_atoms": 0.034, "formation_energy_eV_per_atom": -1.045, "structure_is_from": "the Materials Project"}, {"formula": "O2", "space_group": "C2/m", "share_of_atoms": 0.004, "formation_energy_eV_per_atom": -0.028, "structure_is_from": "the Materials Project"}], "energy_above_that_mixture_meV_per_atom": -6}, "measured": ["Measured at an unlisted temperature: a = 10.807 Å and c = 4.730 Å (Heyward et al., Inorganic Chemistry, 2014; COD 4341858). The relaxed volume is the same. In the measured cell, the relaxed fractional coordinates put every atom within 0.10 Å of its measured place.", "Measured: volume 10.87 Å³/atom (293 K, diffraction)."], "notes_on_the_results": {"notes": ["Through its 12 O, Ba shares faces with 6 Eu, edges with 6 B, and corners with 6 B. Through its 8 O, Eu shares a face with 1 Ba, edges with 4 Eu and 2 B, and corners with 4 Si and 2 B. Through its 4 O, Si shares corners with 8 Eu and 2 B. Through its 4 O, B shares edges with 1 Ba and 2 Eu, and corners with 1 Ba, 2 Eu, 1 Si and 2 B (B–O–B 134°).", "The formation energy is relative to bcc Ba, distorted bcc Eu (antiferromagnetic in r²SCAN), H₂ molecules, diamond Si, α-rhombohedral B and O₂ molecules.", "The relaxed crystal is itself among the listed phases, and the Materials Project or the COD lists a sample in its space group.", "Its Eu has a moment of about 6 μB, which marks it as trivalent, or nearly so. The real trivalent ion has no moment in its ground state, since its orbital moment, which is left out here, cancels its spin. r²SCAN also puts its one empty majority-spin 4f level at or just above the Fermi level, which closes any real gap or makes it far too narrow.", "The magnetic order is undecided, since the lowest states are too close to rank with confidence.", "The gap depends on the order: in r²SCAN and on the same k-points, another state, with opposed spins and no net moment, has a gap that is 0.07 eV wider.", "The band gap is indirect, from H to K. Both edges of the gap belong to the majority spin. The least direct gap within one spin lies at H."]}, "run_times": {"relaxation_and_ground_state": ["The learned potential PET-OMat, first guess at the structure, which DFT may not use (44 atoms): 11 s on 4 vCPUs (AMD EPYC).", "r²SCAN single point, 18 runs (spin-polarised): from 24 s (44 atoms, 54 k-points, light settings) to 1.8 min (44 atoms, 128 k-points) on 16 vCPUs (AMD EPYC), summing to 15 min.", "r²SCAN relaxation (44 atoms, 54 k-points, spin-polarised, 7 steps): 50 s on 16 vCPUs (AMD EPYC).", "r²SCAN single point with band energies, 2 runs (44 atoms, 128 k-points, spin-polarised): 66 s (bands at 25 k-points) and 1.8 min (bands at 56 k-points) on 16 vCPUs (AMD EPYC).", "Together these used 5.0 vCPU-hours."]}}